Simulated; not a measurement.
{"formula": "MoCrPt14", "space_group": "P4/mmm", "property": "orbital make-up of the electronic states", "method": {"name": "r²SCAN, with Löwdin's projections of the states", "program": "our DFT code", "known_error": "In our tests on 61 crystals, our DFT code and VASP agreed within 0.05 eV on a centre and 1 point on a share nine times in ten, but another choice of orbitals often changes a share by 10 to 60% of itself, and typically moves a centre by 0.1 eV, or by 0.3 for an early metal's d and 0.7 for a metal's p."}, "notes": ["Our DFT code projects the states on free atoms' orbitals, made orthogonal by Löwdin's method, and our own script averages over energy, so counts and shares are approximate.", "A shell's centre is the mean energy of the middle 80% of its filled states, over all its element's atoms, and its marks are the means around their 10% and 90% points. Its count includes its share of the bonds, so a formally empty shell has one too.", "Energies are from the Fermi level, and states are counted down to −12 eV, or −17 for Mo 4d and Cr 3d. A shell may have gaps between its marks, so its centre is a mean and needn't be a level. Weight in a distant band can pull a mark far out, and the centre too.", "Densities of states are of both spins, and are converged to about 5%, except beside narrow peaks and in dips. Those at the Fermi level are averaged over about 0.1 eV, so beside a steep edge they take in its tail.", "The rest of the states lies in shells that aren't named, such as most elements' outer s, or in no orbital, as between the atoms. Most metals' empty p shells aren't projected on, so their neighbours' counts and shares take in part of that weight.", "These states are calculated without spin–orbit coupling, which would split Pt 5d.", "The remaining notes are on the crystal's structure and ground state.", "r²SCAN puts the magnetic metals Cr, Fe and Co too low in energy beside many of their compounds, so one that has been made can seem unstable, most of all where that element is among its competing phases.", "r²SCAN can give a metal moments that are too large, or that the real one lacks, and can choose the wrong order."], "caution": "The crystal's structure or ground state is in some doubt; see the notes after the results.", "values": {"filled_shells": {"Mo 4d": {"electrons_per_atom": 5.0, "centre_eV": -3.61, "lower_mark_eV": -6.6, "upper_mark_eV": -0.6}, "Cr 3d": {"electrons_per_atom": 4.9, "centre_eV": -2.12, "lower_mark_eV": -5.4, "upper_mark_eV": -0.4}, "Pt 5d": {"electrons_per_atom": 8.9, "centre_eV": -3.55, "lower_mark_eV": -6.2, "upper_mark_eV": -0.8}}, "states_at_the_fermi_level_per_eV_per_atom": 1.0, "mean_states_per_eV_per_atom_in_ranges_from_the_fermi_level": {"−1.5 to 0 eV": 1.13, "−0.3 to 0 eV": 1.2, "0 to 0.3 eV": 0.91, "0 to 1.5 eV": 0.65}, "shares_at_the_fermi_level_percent": {"Pt 5d": 82, "Mo 4d": 7, "Cr 3d": 5, "the rest": 6}, "states_at_the_fermi_level_per_eV_per_atom_of_its_element": {"Mo 4d": 1.09, "Cr 3d": 0.87, "Pt 5d": 0.94}}, "structure": {"cell": {"a": 5.542, "c": 7.889}, "sites": [["Mo", "1a", 0, 0, 0], ["Cr", "1c", 0.5, 0.5, 0], ["Pt", "1b", 0, 0, 0.5], ["Pt", "1d", 0.5, 0.5, 0.5], ["Pt", "2e", 0, 0.5, 0.5], ["Pt", "2f", 0, 0.5, 0], ["Pt", "8r", 0.2497, 0.2497, 0.2415]], "relaxed_in": "r²SCAN", "starting_structure": "a calculated one from the Alexandria database"}, "ground_state": {"method": "r²SCAN", "program": "our DFT code", "energy_above_hull_meV_per_atom": 13, "magnetic_order": "antiferromagnetic", "kind_of_order_is_decided_in_this_method": false}, "notes_on_the_results": {"notes": ["Within 1.5 eV of the Fermi level the density of states, per eV and atom and averaged over about 0.1 eV, is highest (1.29) at −0.30 eV. Within 1.5 eV of the Fermi level it is lowest (0.43) at the upper end of that range.", "The remaining notes are on the crystal's structure and ground state.", "The magnetic order is undecided, since the lowest states are too close to rank with confidence."]}, "run_times": {"this_property": ["Our DFT code, r²SCAN single point with density of states (32 atoms, 5×5×5 k-mesh, 9×9×9 k-mesh for the density of states, spin-polarised): 1.7 min on 16 vCPUs (AMD EPYC)."]}}